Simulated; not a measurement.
{"material": "amorphous Sr₀.₈Y₀.₂O₁.₁ on GaN", "family": "amorphous insulators on GaN and silicon carbide", "design": {"channel": "GaN", "host": "Sr", "guest": "Y", "share": 0.2, "nitrogen": 0}, "what": "one periodic stack of partly crystallised Sr₀.₈Y₀.₂O₁.₁ and GaN(0001), with two interfaces", "formula": "Ga120Sr40Y10H18N120O64", "method": "Quenched from the melt with the learned potential PET-MAD, and partly relaxed in r²SCAN with the channel's inner planes held. The barriers use this stack's line-up, HSE06 edges for the channel, and dielectric-dependent PBE0 edges for the vibrating glass. The channel is two mirrored halves, whose backs are capped with hydrogen and face each other across a gap.", "check_against_measurements": {"summary": "Barriers for holes were compared with 18 photoemission values from three groups, mostly of simple oxides on GaN. A change of insulator within one group's values was 0.63 eV off, against 1.03 eV for predicting no change, but among the metal oxides alone it was hardly better than predicting no change. Barriers for electrons failed the same check (1.6 eV off, no better than no change), and oxynitrides, the interface's own dipole and the other properties are unchecked.", "properties": {"barrier for holes": {"bar": "missed, with an error in a change of 0.63 eV, where 0.5 was allowed and predicting no change gives 1.03", "least_change_taken_as_resolved": "0.65 eV"}}, "failed": {"barrier for electrons": "an error in a change of 1.63 eV, against a bar of 0.50 and 1.60 for predicting no change"}}, "known_limit": "Against 12 measured cases on GaN and SiC, ten of this method's conduction edges were within about 0.8 eV, as often high as low. MgO's was about 3 eV too low, and that of an oxide of Al and Ti 1.5 eV too high. So a change in the barrier for electrons between insulators was no better than predicting none.", "caveats": ["By our own rule, a cell is partly crystallised if its cations' strongest Bragg peak is over half a perfect crystal's. Glassy ones have 0.15 to 0.4 of it, and some lie between.", "The hybrid's gaps of these glasses can miss those of real films by about 2 eV either way. Silica's is 9.9 eV against a measured 8.9 (Afanas'ev and Stesmans, 2000), and MgO's barriers on GaN are 2.3 eV for holes and 0.1 for electrons, against a measured 1.2 and 2.8 (Supardan and colleagues, 2019)."], "quench_ps": 13.8, "partly_crystallised": true, "strongest_bragg_peak_of_the_cations": 0.517, "barriers_ev": {"electrons": 1.381, "holes": -0.087}, "r2scan_gap_at_one_k_point_ev": 1.415, "largest_force_left_ev_angstrom": 0.316, "structure_from_learned_potential": {"lattice_angstrom": [[9.567, 5.524, 0.0], [-9.567, 5.524, 0.0], [0.0, 0.0, 51.648]], "sites_fractional": [["Ga", 0.9991, 0.5015, 0.5477], ["Ga", 0.1728, 0.8323, 0.5361], ["Ga", 0.0001, 0.0019, 0.5448], ["Ga", 0.1662, 0.3297, 0.5466], ["Ga", 0.3338, 0.6655, 0.5472], ["Ga", 0.3368, 0.1602, 0.5445], ["Ga", 0.5098, 0.5039, 0.5457], ["Ga", 0.6662, 0.8502, 0.5404], ["Ga", 0.5172, 0.9976, 0.5417], ["Ga", 0.6616, 0.3242, 0.5435], ["Ga", 0.8321, 0.6691, 0.5357], ["Ga", 0.8162, 0.152, 0.5429], ["N", 0.1653, 0.6606, 0.5315], ["N", 0.3439, 0.9964, 0.5305], ["N", 0.1692, 0.1647, 0.532], ["N", 0.3351, 0.4984, 0.5335], ["N", 0.4915, 0.823, 0.5292], ["N", 0.4993, 0.3323, 0.5317], ["N", 0.6691, 0.6783, 0.5305], ["N", 0.84, 0.0021, 0.5291], ["N", 0.6658, 0.168, 0.5279], ["N", 0.831, 0.4997, 0.5319], ["N", 0.0047, 0.8356, 0.5309], ["N", 0.993, 0.3284, 0.5345], ["Ga", 0.167, 0.6629, 0.493], ["Ga", 0.3371, 0.0024, 0.4922], ["Ga", 0.1675, 0.1676, 0.494], ["Ga", 0.3334, 0.4996, 0.4948], ["Ga", 0.4974, 0.8313, 0.4921], ["Ga", 0.4998, 0.3334, 0.4937], ["Ga", 0.6638, 0.6673, 0.4921], ["Ga", 0.8347, 0.0009, 0.492], ["Ga", 0.6669, 0.167, 0.4914], ["Ga", 0.8334, 0.497, 0.4929], ["Ga", 0.001, 0.836, 0.4915], ["Ga", 0.9994, 0.3322, 0.4947], ["N", 0.0, 0.5, 0.4806], ["N", 0.1667, 0.8333, 0.4806], ["N", 0.0, 0.0, 0.4806], ["N", 0.1667, 0.3333, 0.4806], ["N", 0.3333, 0.6667, 0.4806], ["N", 0.3333, 0.1667, 0.4806], ["N", 0.5, 0.5, 0.4806], ["N", 0.6667, 0.8333, 0.4806], ["N", 0.5, 0.0, 0.4806], ["N", 0.6667, 0.3333, 0.4806], ["N", 0.8333, 0.6667, 0.4806], ["N", 0.8333, 0.1667, 0.4806], ["Ga", 0.0, 0.5, 0.4427], ["Ga", 0.1667, 0.8333, 0.4427], ["Ga", 0.0, 0.0, 0.4427], ["Ga", 0.1667, 0.3333, 0.4427], ["Ga", 0.3333, 0.6667, 0.4427], ["Ga", 0.3333, 0.1667, 0.4427], ["Ga", 0.5, 0.5, 0.4427], ["Ga", 0.6667, 0.8333, 0.4427], ["Ga", 0.5, 0.0, 0.4427], ["Ga", 0.6667, 0.3333, 0.4427], ["Ga", 0.8333, 0.6667, 0.4427], ["Ga", 0.8333, 0.1667, 0.4427], ["N", 0.1667, 0.6667, 0.4303], ["N", 0.3333, 1.0, 0.4303], ["N", 0.1667, 0.1667, 0.4303], ["N", 0.3333, 0.5, 0.4303], ["N", 0.5, 0.8333, 0.4303], ["N", 0.5, 0.3333, 0.4303], ["N", 0.6667, 0.6667, 0.4303], ["N", 0.8333, 1.0, 0.4303], ["N", 0.6667, 0.1667, 0.4303], ["N", 0.8333, 0.5, 0.4303], ["N", 0.0, 0.8333, 0.4303], ["N", 1.0, 0.3333, 0.4303], ["Ga", 0.1667, 0.6667, 0.3924], ["Ga", 0.3333, 1.0, 0.3924], ["Ga", 0.1667, 0.1667, 0.3924], ["Ga", 0.3333, 0.5, 0.3924], ["Ga", 0.5, 0.8333, 0.3924], ["Ga", 0.5, 0.3333, 0.3924], ["Ga", 0.6667, 0.6667, 0.3924], ["Ga", 0.8333, 1.0, 0.3924], ["Ga", 0.6667, 0.1667, 0.3924], ["Ga", 0.8333, 0.5, 0.3924], ["Ga", 0.0, 0.8333, 0.3924], ["Ga", 1.0, 0.3333, 0.3924], ["N", 0.0, 0.5, 0.38], ["N", 0.1667, 0.8333, 0.38], ["N", 0.0, 0.0, 0.38], ["N", 0.1667, 0.3333, 0.38], ["N", 0.3333, 0.6667, 0.38], ["N", 0.3333, 0.1667, 0.38], ["N", 0.5, 0.5, 0.38], ["N", 0.6667, 0.8333, 0.38], ["N", 0.5, 0.0, 0.38], ["N", 0.6667, 0.3333, 0.38], ["N", 0.8333, 0.6667, 0.38], ["N", 0.8333, 0.1667, 0.38], ["Ga", 0.0, 0.5, 0.3421], ["Ga", 0.1667, 0.8333, 0.3421], ["Ga", 0.0, 0.0, 0.3421], ["Ga", 0.1667, 0.3333, 0.3421], ["Ga", 0.3333, 0.6667, 0.3421], ["Ga", 0.3333, 0.1667, 0.3421], ["Ga", 0.5, 0.5, 0.3421], ["Ga", 0.6667, 0.8333, 0.3421], ["Ga", 0.5, 0.0, 0.3421], ["Ga", 0.6667, 0.3333, 0.3421], ["Ga", 0.8333, 0.6667, 0.3421], ["Ga", 0.8333, 0.1667, 0.3421], ["N", 0.1667, 0.6667, 0.3297], ["N", 0.3333, 1.0, 0.3297], ["N", 0.1667, 0.1667, 0.3297], ["N", 0.3333, 0.5, 0.3297], ["N", 0.5, 0.8333, 0.3297], ["N", 0.5, 0.3333, 0.3297], ["N", 0.6667, 0.6667, 0.3297], ["N", 0.8333, 1.0, 0.3297], ["N", 0.6667, 0.1667, 0.3297], ["N", 0.8333, 0.5, 0.3297], ["N", 0.0, 0.8333, 0.3297], ["N", 1.0, 0.3333, 0.3297], ["H", 0.3333, 1.0, 0.31], ["H", 0.1667, 0.1667, 0.31], ["H", 0.3333, 0.5, 0.31], ["H", 0.5, 0.8333, 0.31], ["H", 0.6667, 0.6667, 0.31], ["H", 0.6667, 0.1667, 0.31], ["H", 0.8333, 0.5, 0.31], ["H", 0.0, 0.8333, 0.31], ["H", 1.0, 0.3333, 0.31], ["Ga", 0.9893, 0.4799, 0.9985], ["Ga", 0.1685, 0.8365, 0.0058], ["Ga", 0.9956, 0.0161, 0.9982], ["Ga", 0.184, 0.3411, 0.9984], ["Ga", 0.3279, 0.6759, 0.999], ["Ga", 0.3212, 0.1478, 0.9988], ["Ga", 0.5024, 0.5015, 0.0038], ["Ga", 0.6512, 0.8109, 0.9988], ["Ga", 0.5216, 0.0078, 0.9995], ["Ga", 0.6615, 0.3491, 0.9989], ["Ga", 0.8496, 0.674, 0.9983], ["Ga", 0.833, 0.1668, 0.003], ["N", 0.1536, 0.6593, 0.012], ["N", 0.3445, 0.9958, 0.0129], ["N", 0.1677, 0.1687, 0.0122], ["N", 0.34, 0.5132, 0.0125], ["N", 0.4994, 0.8324, 0.0125], ["N", 0.4856, 0.3248, 0.0123], ["N", 0.6762, 0.6613, 0.013], ["N", 0.818, 0.9901, 0.0117], ["N", 0.6743, 0.1844, 0.0125], ["N", 0.8362, 0.5025, 0.012], ["N", 0.0057, 0.849, 0.012], ["N", 0.0083, 0.3265, 0.0127], ["Ga", 0.1649, 0.664, 0.0505], ["Ga", 0.3364, 0.0012, 0.0509], ["Ga", 0.1668, 0.1671, 0.0498], ["Ga", 0.3332, 0.5015, 0.0505], ["Ga", 0.5, 0.8331, 0.0501], ["Ga", 0.4982, 0.3313, 0.0505], ["Ga", 0.6688, 0.667, 0.0507], ["Ga", 0.8313, 0.9978, 0.0501], ["Ga", 0.6673, 0.1693, 0.0505], ["Ga", 0.8339, 0.5004, 0.0497], ["Ga", 0.999, 0.8353, 0.0505], ["Ga", 0.002, 0.3332, 0.0505], ["N", 0.0, 0.5, 0.0627], ["N", 0.1667, 0.8333, 0.0627], ["N", 0.0, 0.0, 0.0627], ["N", 0.1667, 0.3333, 0.0627], ["N", 0.3333, 0.6667, 0.0627], ["N", 0.3333, 0.1667, 0.0627], ["N", 0.5, 0.5, 0.0627], ["N", 0.6667, 0.8333, 0.0627], ["N", 0.5, 0.0, 0.0627], ["N", 0.6667, 0.3333, 0.0627], ["N", 0.8333, 0.6667, 0.0627], ["N", 0.8333, 0.1667, 0.0627], ["Ga", 0.0, 0.5, 0.1006], ["Ga", 0.1667, 0.8333, 0.1006], ["Ga", 0.0, 0.0, 0.1006], ["Ga", 0.1667, 0.3333, 0.1006], ["Ga", 0.3333, 0.6667, 0.1006], ["Ga", 0.3333, 0.1667, 0.1006], ["Ga", 0.5, 0.5, 0.1006], ["Ga", 0.6667, 0.8333, 0.1006], ["Ga", 0.5, 0.0, 0.1006], ["Ga", 0.6667, 0.3333, 0.1006], ["Ga", 0.8333, 0.6667, 0.1006], ["Ga", 0.8333, 0.1667, 0.1006], ["N", 0.1667, 0.6667, 0.113], ["N", 0.3333, 1.0, 0.113], ["N", 0.1667, 0.1667, 0.113], ["N", 0.3333, 0.5, 0.113], ["N", 0.5, 0.8333, 0.113], ["N", 0.5, 0.3333, 0.113], ["N", 0.6667, 0.6667, 0.113], ["N", 0.8333, 1.0, 0.113], ["N", 0.6667, 0.1667, 0.113], ["N", 0.8333, 0.5, 0.113], ["N", 0.0, 0.8333, 0.113], ["N", 1.0, 0.3333, 0.113], ["Ga", 0.1667, 0.6667, 0.1509], ["Ga", 0.3333, 1.0, 0.1509], ["Ga", 0.1667, 0.1667, 0.1509], ["Ga", 0.3333, 0.5, 0.1509], ["Ga", 0.5, 0.8333, 0.1509], ["Ga", 0.5, 0.3333, 0.1509], ["Ga", 0.6667, 0.6667, 0.1509], ["Ga", 0.8333, 1.0, 0.1509], ["Ga", 0.6667, 0.1667, 0.1509], ["Ga", 0.8333, 0.5, 0.1509], ["Ga", 0.0, 0.8333, 0.1509], ["Ga", 1.0, 0.3333, 0.1509], ["N", 0.0, 0.5, 0.1633], ["N", 0.1667, 0.8333, 0.1633], ["N", 0.0, 0.0, 0.1633], ["N", 0.1667, 0.3333, 0.1633], ["N", 0.3333, 0.6667, 0.1633], ["N", 0.3333, 0.1667, 0.1633], ["N", 0.5, 0.5, 0.1633], ["N", 0.6667, 0.8333, 0.1633], ["N", 0.5, 0.0, 0.1633], ["N", 0.6667, 0.3333, 0.1633], ["N", 0.8333, 0.6667, 0.1633], ["N", 0.8333, 0.1667, 0.1633], ["Ga", 0.0, 0.5, 0.2011], ["Ga", 0.1667, 0.8333, 0.2011], ["Ga", 0.0, 0.0, 0.2011], ["Ga", 0.1667, 0.3333, 0.2011], ["Ga", 0.3333, 0.6667, 0.2011], ["Ga", 0.3333, 0.1667, 0.2011], ["Ga", 0.5, 0.5, 0.2011], ["Ga", 0.6667, 0.8333, 0.2011], ["Ga", 0.5, 0.0, 0.2011], ["Ga", 0.6667, 0.3333, 0.2011], ["Ga", 0.8333, 0.6667, 0.2011], ["Ga", 0.8333, 0.1667, 0.2011], ["N", 0.1667, 0.6667, 0.2135], ["N", 0.3333, 1.0, 0.2135], ["N", 0.1667, 0.1667, 0.2135], ["N", 0.3333, 0.5, 0.2135], ["N", 0.5, 0.8333, 0.2135], ["N", 0.5, 0.3333, 0.2135], ["N", 0.6667, 0.6667, 0.2135], ["N", 0.8333, 1.0, 0.2135], ["N", 0.6667, 0.1667, 0.2135], ["N", 0.8333, 0.5, 0.2135], ["N", 0.0, 0.8333, 0.2135], ["N", 1.0, 0.3333, 0.2135], ["H", 0.3333, 1.0, 0.2333], ["H", 0.1667, 0.1667, 0.2333], ["H", 0.3333, 0.5, 0.2333], ["H", 0.5, 0.8333, 0.2333], ["H", 0.6667, 0.6667, 0.2333], ["H", 0.6667, 0.1667, 0.2333], ["H", 0.8333, 0.5, 0.2333], ["H", 0.0, 0.8333, 0.2333], ["H", 1.0, 0.3333, 0.2333], ["O", 0.249, 0.1219, 0.7745], ["Sr", 0.2685, 0.1231, 0.821], ["Sr", 0.9962, 0.341, 0.6101], ["Y", 0.3955, 0.6103, 0.9398], ["Sr", 0.4214, 0.585, 0.7428], ["Y", 0.0687, 0.9191, 0.767], ["O", 0.0894, 0.9327, 0.8502], ["O", 0.5144, 0.2787, 0.8136], ["O", 0.881, 0.9372, 0.6707], ["O", 0.2531, 0.3806, 0.9646], ["Y", 0.0187, 0.0436, 0.7036], ["O", 0.8317, 0.6262, 0.6818], ["O", 0.4255, 0.6132, 0.8614], ["O", 0.6777, 0.9097, 0.8583], ["O", 0.299, 0.705, 0.9649], ["O", 0.6088, 0.9854, 0.7908], ["Sr", 0.8765, 0.9236, 0.8351], ["O", 0.4972, 0.8035, 0.9145], ["Sr", 0.3834, 0.9392, 0.9414], ["O", 0.2613, 0.6722, 0.8015], ["Sr", 0.7867, 0.0214, 0.758], ["O", 0.2084, 0.8469, 0.7455], ["O", 0.9818, 0.7184, 0.7878], ["Sr", 0.0542, 0.9479, 0.9375], ["Sr", 0.3511, 0.1064, 0.6535], ["Y", 0.6386, 0.1466, 0.6104], ["O", 0.9702, 0.9861, 0.5792], ["Sr", 0.6227, 0.4966, 0.6516], ["Sr", 0.134, 0.7565, 0.8266], ["O", 0.1742, 0.1892, 0.9149], ["O", 0.0451, 0.3385, 0.657], ["Sr", 0.9264, 0.3967, 0.8834], ["O", 0.3943, 0.9442, 0.8528], ["O", 0.5771, 0.5383, 0.5787], ["Sr", 0.7199, 0.2753, 0.9397], ["O", 0.5468, 0.1909, 0.7417], ["Sr", 0.6135, 0.1424, 0.8233], ["O", 0.9545, 0.4032, 0.9655], ["Sr", 0.1004, 0.6147, 0.7655], ["O", 0.902, 0.1517, 0.7148], ["Sr", 0.7304, 0.9468, 0.9403], ["O", 0.0014, 0.5329, 0.5821], ["O", 0.1966, 0.2485, 0.7107], ["Sr", 0.4958, 0.7898, 0.8206], ["Sr", 0.3422, 0.1465, 0.7179], ["O", 0.1821, 0.4901, 0.9158], ["Sr", 0.9468, 0.4874, 0.6659], ["O", 0.4612, 0.605, 0.6488], ["Sr", 0.2817, 0.0366, 0.8822], ["Y", 0.9819, 0.8167, 0.6527], ["O", 0.9687, 0.0714, 0.9653], ["Sr", 0.7441, 0.6841, 0.7763], ["O", 0.0673, 0.6126, 0.863], ["O", 0.8528, 0.1841, 0.9187], ["O", 0.743, 0.6845, 0.8548], ["O", 0.6237, 0.5377, 0.739], ["Sr", 0.4832, 0.3212, 0.7713], ["Y", 0.7224, 0.5995, 0.9372], ["O", 0.8928, 0.9325, 0.7876], ["O", 0.6311, 0.402, 0.966], ["Sr", 0.0603, 0.617, 0.9398], ["Sr", 0.2442, 0.8166, 0.6094], ["O", 0.8136, 0.7018, 0.6254], ["Sr", 0.3564, 0.7234, 0.6686], ["O", 0.1677, 0.4351, 0.759], ["O", 0.9072, 0.7069, 0.9643], ["O", 0.1638, 0.973, 0.6868], ["Y", 0.0867, 0.375, 0.7202], ["Sr", 0.3968, 0.2773, 0.9388], ["O", 0.4604, 0.9872, 0.6319], ["Sr", 0.2951, 0.7228, 0.8808], ["O", 0.3243, 0.286, 0.629], ["Sr", 0.7847, 0.5173, 0.5966], ["O", 0.5986, 0.7216, 0.9662], ["O", 0.837, 0.5157, 0.9158], ["O", 0.6774, 0.285, 0.5769], ["O", 0.3201, 0.0998, 0.5776], ["Sr", 0.387, 0.5135, 0.6047], ["Sr", 0.7175, 0.7382, 0.7067], ["Sr", 0.9407, 0.7206, 0.8809], ["O", 0.7514, 0.2484, 0.8583], ["O", 0.9652, 0.4884, 0.7171], ["Sr", 0.541, 0.4798, 0.8355], ["O", 0.8041, 0.1057, 0.6197], ["Sr", 0.2808, 0.3897, 0.8827], ["O", 0.5057, 0.5191, 0.9178], ["Sr", 0.247, 0.4497, 0.8039], ["Y", 0.1802, 0.1311, 0.6007], ["O", 0.8058, 0.7957, 0.9147], ["Sr", 0.623, 0.0573, 0.884], ["Sr", 0.0656, 0.744, 0.7084], ["O", 0.3489, 0.6966, 0.5817], ["O", 0.2815, 0.5582, 0.7028], ["O", 0.1307, 0.7088, 0.6535], ["Sr", 0.6984, 0.3965, 0.7154], ["O", 0.6, 0.0382, 0.9668], ["O", 0.6638, 0.9999, 0.5662], ["Sr", 0.2855, 0.3807, 0.6701], ["O", 0.9371, 0.8707, 0.7316], ["O", 0.4874, 0.1423, 0.9143], ["Sr", 0.8332, 0.126, 0.6663], ["O", 0.5016, 0.5644, 0.7945], ["Y", 0.6226, 0.7332, 0.8827], ["Sr", 0.4606, 0.9512, 0.7549], ["O", 0.2738, 0.3129, 0.84], ["O", 0.5944, 0.8256, 0.736], ["O", 0.171, 0.8402, 0.9129], ["O", 0.4948, 0.3074, 0.6837], ["O", 0.2754, 0.0692, 0.9662], ["O", 0.1413, 0.9583, 0.6257], ["Sr", 0.7699, 0.8804, 0.6066], ["O", 0.1677, 0.3208, 0.5822], ["Y", 0.0612, 0.2755, 0.9377], ["O", 0.7515, 0.3501, 0.6325]]}, "structure_after_r2scan": {"lattice_angstrom": [[9.567, 5.524, 0.0], [-9.567, 5.524, 0.0], [0.0, 0.0, 51.648]], "sites_fractional": [["Ga", 0.9997, 0.5009, 0.5479], ["Ga", 0.1726, 0.8323, 0.5373], ["Ga", 0.9991, 0.0026, 0.545], ["Ga", 0.1673, 0.3297, 0.547], ["Ga", 0.3344, 0.6641, 0.5476], ["Ga", 0.338, 0.1628, 0.5444], ["Ga", 0.5087, 0.5029, 0.5463], ["Ga", 0.6656, 0.8502, 0.5416], ["Ga", 0.5163, 0.9979, 0.542], ["Ga", 0.6627, 0.3239, 0.5433], ["Ga", 0.832, 0.6692, 0.5366], ["Ga", 0.8145, 0.1521, 0.5433], ["N", 0.1661, 0.6613, 0.5317], ["N", 0.3427, 0.9968, 0.5307], ["N", 0.1691, 0.1646, 0.5319], ["N", 0.3353, 0.4978, 0.5333], ["N", 0.4916, 0.8233, 0.5295], ["N", 0.501, 0.3336, 0.5315], ["N", 0.6687, 0.678, 0.5311], ["N", 0.8384, 0.0018, 0.5294], ["N", 0.6651, 0.1669, 0.5276], ["N", 0.8321, 0.5005, 0.5319], ["N", 0.0045, 0.8357, 0.5312], ["N", 0.9934, 0.3279, 0.5345], ["Ga", 0.1672, 0.6633, 0.4935], ["Ga", 0.3369, 0.0021, 0.4926], ["Ga", 0.1673, 0.1677, 0.4942], ["Ga", 0.3333, 0.4995, 0.4951], ["Ga", 0.4976, 0.8313, 0.4925], ["Ga", 0.4999, 0.3337, 0.4939], ["Ga", 0.6639, 0.6676, 0.4927], ["Ga", 0.8344, 0.0008, 0.4924], ["Ga", 0.6668, 0.1668, 0.4915], ["Ga", 0.8335, 0.4974, 0.4933], ["Ga", 0.0011, 0.836, 0.4921], ["Ga", 0.9993, 0.3319, 0.4951], ["N", 0.0, 0.5, 0.4806], ["N", 0.1667, 0.8333, 0.4806], ["N", 0.0, 0.0, 0.4806], ["N", 0.1667, 0.3333, 0.4806], ["N", 0.3333, 0.6667, 0.4806], ["N", 0.3333, 0.1667, 0.4806], ["N", 0.5, 0.5, 0.4806], ["N", 0.6667, 0.8333, 0.4806], ["N", 0.5, 0.0, 0.4806], ["N", 0.6667, 0.3333, 0.4806], ["N", 0.8333, 0.6667, 0.4806], ["N", 0.8333, 0.1667, 0.4806], ["Ga", 0.0, 0.5, 0.4427], ["Ga", 0.1667, 0.8333, 0.4427], ["Ga", 0.0, 0.0, 0.4427], ["Ga", 0.1667, 0.3333, 0.4427], ["Ga", 0.3333, 0.6667, 0.4427], ["Ga", 0.3333, 0.1667, 0.4427], ["Ga", 0.5, 0.5, 0.4427], ["Ga", 0.6667, 0.8333, 0.4427], ["Ga", 0.5, 0.0, 0.4427], ["Ga", 0.6667, 0.3333, 0.4427], ["Ga", 0.8333, 0.6667, 0.4427], ["Ga", 0.8333, 0.1667, 0.4427], ["N", 0.1667, 0.6667, 0.4303], ["N", 0.3333, 1.0, 0.4303], ["N", 0.1667, 0.1667, 0.4303], ["N", 0.3333, 0.5, 0.4303], ["N", 0.5, 0.8333, 0.4303], ["N", 0.5, 0.3333, 0.4303], ["N", 0.6667, 0.6667, 0.4303], ["N", 0.8333, 1.0, 0.4303], ["N", 0.6667, 0.1667, 0.4303], ["N", 0.8333, 0.5, 0.4303], ["N", 0.0, 0.8333, 0.4303], ["N", 1.0, 0.3333, 0.4303], ["Ga", 0.1667, 0.6667, 0.3924], ["Ga", 0.3333, 1.0, 0.3924], ["Ga", 0.1667, 0.1667, 0.3924], ["Ga", 0.3333, 0.5, 0.3924], ["Ga", 0.5, 0.8333, 0.3924], ["Ga", 0.5, 0.3333, 0.3924], ["Ga", 0.6667, 0.6667, 0.3924], ["Ga", 0.8333, 1.0, 0.3924], ["Ga", 0.6667, 0.1667, 0.3924], ["Ga", 0.8333, 0.5, 0.3924], ["Ga", 0.0, 0.8333, 0.3924], ["Ga", 1.0, 0.3333, 0.3924], ["N", 0.0, 0.5, 0.38], ["N", 0.1667, 0.8333, 0.38], ["N", 0.0, 0.0, 0.38], ["N", 0.1667, 0.3333, 0.38], ["N", 0.3333, 0.6667, 0.38], ["N", 0.3333, 0.1667, 0.38], ["N", 0.5, 0.5, 0.38], ["N", 0.6667, 0.8333, 0.38], ["N", 0.5, 0.0, 0.38], ["N", 0.6667, 0.3333, 0.38], ["N", 0.8333, 0.6667, 0.38], ["N", 0.8333, 0.1667, 0.38], ["Ga", 0.0, 0.5, 0.3421], ["Ga", 0.1667, 0.8333, 0.3421], ["Ga", 0.0, 0.0, 0.3421], ["Ga", 0.1667, 0.3333, 0.3421], ["Ga", 0.3333, 0.6667, 0.3421], ["Ga", 0.3333, 0.1667, 0.3421], ["Ga", 0.5, 0.5, 0.3421], ["Ga", 0.6667, 0.8333, 0.3421], ["Ga", 0.5, 0.0, 0.3421], ["Ga", 0.6667, 0.3333, 0.3421], ["Ga", 0.8333, 0.6667, 0.3421], ["Ga", 0.8333, 0.1667, 0.3421], ["N", 0.1667, 0.6667, 0.3297], ["N", 0.3333, 1.0, 0.3297], ["N", 0.1667, 0.1667, 0.3297], ["N", 0.3333, 0.5, 0.3297], ["N", 0.5, 0.8333, 0.3297], ["N", 0.5, 0.3333, 0.3297], ["N", 0.6667, 0.6667, 0.3297], ["N", 0.8333, 1.0, 0.3297], ["N", 0.6667, 0.1667, 0.3297], ["N", 0.8333, 0.5, 0.3297], ["N", 0.0, 0.8333, 0.3297], ["N", 1.0, 0.3333, 0.3297], ["H", 0.3333, 1.0, 0.31], ["H", 0.1667, 0.1667, 0.31], ["H", 0.3333, 0.5, 0.31], ["H", 0.5, 0.8333, 0.31], ["H", 0.6667, 0.6667, 0.31], ["H", 0.6667, 0.1667, 0.31], ["H", 0.8333, 0.5, 0.31], ["H", 0.0, 0.8333, 0.31], ["H", 1.0, 0.3333, 0.31], ["Ga", 0.9882, 0.4812, 0.9983], ["Ga", 0.1679, 0.8372, 0.0047], ["Ga", 0.9936, 0.0174, 0.9981], ["Ga", 0.1827, 0.3423, 0.9982], ["Ga", 0.3267, 0.6774, 0.9986], ["Ga", 0.3194, 0.1479, 0.9987], ["Ga", 0.5015, 0.5009, 0.0031], ["Ga", 0.6509, 0.8132, 0.9979], ["Ga", 0.5192, 0.0084, 0.9985], ["Ga", 0.6602, 0.3493, 0.9984], ["Ga", 0.8467, 0.6744, 0.9979], ["Ga", 0.8346, 0.1682, 0.002], ["N", 0.1527, 0.6601, 0.0121], ["N", 0.3432, 0.9966, 0.0127], ["N", 0.1664, 0.1696, 0.0121], ["N", 0.3399, 0.5142, 0.0122], ["N", 0.499, 0.8341, 0.0121], ["N", 0.4847, 0.3248, 0.0124], ["N", 0.6739, 0.6626, 0.0125], ["N", 0.817, 0.9912, 0.0118], ["N", 0.6742, 0.1841, 0.0119], ["N", 0.8344, 0.5033, 0.0118], ["N", 0.0046, 0.8491, 0.0116], ["N", 0.0078, 0.3283, 0.0126], ["Ga", 0.1646, 0.6643, 0.0502], ["Ga", 0.3364, 0.001, 0.0505], ["Ga", 0.1666, 0.1673, 0.0496], ["Ga", 0.3334, 0.5018, 0.0501], ["Ga", 0.5001, 0.8335, 0.0496], ["Ga", 0.4979, 0.3312, 0.0502], ["Ga", 0.6687, 0.6672, 0.0502], ["Ga", 0.8307, 0.9979, 0.0499], ["Ga", 0.6674, 0.1694, 0.0499], ["Ga", 0.8336, 0.5005, 0.0494], ["Ga", 0.9991, 0.8355, 0.05], ["Ga", 0.0019, 0.3331, 0.0502], ["N", 0.0, 0.5, 0.0627], ["N", 0.1667, 0.8333, 0.0627], ["N", 0.0, 0.0, 0.0627], ["N", 0.1667, 0.3333, 0.0627], ["N", 0.3333, 0.6667, 0.0627], ["N", 0.3333, 0.1667, 0.0627], ["N", 0.5, 0.5, 0.0627], ["N", 0.6667, 0.8333, 0.0627], ["N", 0.5, 0.0, 0.0627], ["N", 0.6667, 0.3333, 0.0627], ["N", 0.8333, 0.6667, 0.0627], ["N", 0.8333, 0.1667, 0.0627], ["Ga", 0.0, 0.5, 0.1006], ["Ga", 0.1667, 0.8333, 0.1006], ["Ga", 0.0, 0.0, 0.1006], ["Ga", 0.1667, 0.3333, 0.1006], ["Ga", 0.3333, 0.6667, 0.1006], ["Ga", 0.3333, 0.1667, 0.1006], ["Ga", 0.5, 0.5, 0.1006], ["Ga", 0.6667, 0.8333, 0.1006], ["Ga", 0.5, 0.0, 0.1006], ["Ga", 0.6667, 0.3333, 0.1006], ["Ga", 0.8333, 0.6667, 0.1006], ["Ga", 0.8333, 0.1667, 0.1006], ["N", 0.1667, 0.6667, 0.113], ["N", 0.3333, 1.0, 0.113], ["N", 0.1667, 0.1667, 0.113], ["N", 0.3333, 0.5, 0.113], ["N", 0.5, 0.8333, 0.113], ["N", 0.5, 0.3333, 0.113], ["N", 0.6667, 0.6667, 0.113], ["N", 0.8333, 1.0, 0.113], ["N", 0.6667, 0.1667, 0.113], ["N", 0.8333, 0.5, 0.113], ["N", 0.0, 0.8333, 0.113], ["N", 1.0, 0.3333, 0.113], ["Ga", 0.1667, 0.6667, 0.1509], ["Ga", 0.3333, 1.0, 0.1509], ["Ga", 0.1667, 0.1667, 0.1509], ["Ga", 0.3333, 0.5, 0.1509], ["Ga", 0.5, 0.8333, 0.1509], ["Ga", 0.5, 0.3333, 0.1509], ["Ga", 0.6667, 0.6667, 0.1509], ["Ga", 0.8333, 1.0, 0.1509], ["Ga", 0.6667, 0.1667, 0.1509], ["Ga", 0.8333, 0.5, 0.1509], ["Ga", 0.0, 0.8333, 0.1509], ["Ga", 1.0, 0.3333, 0.1509], ["N", 0.0, 0.5, 0.1633], ["N", 0.1667, 0.8333, 0.1633], ["N", 0.0, 0.0, 0.1633], ["N", 0.1667, 0.3333, 0.1633], ["N", 0.3333, 0.6667, 0.1633], ["N", 0.3333, 0.1667, 0.1633], ["N", 0.5, 0.5, 0.1633], ["N", 0.6667, 0.8333, 0.1633], ["N", 0.5, 0.0, 0.1633], ["N", 0.6667, 0.3333, 0.1633], ["N", 0.8333, 0.6667, 0.1633], ["N", 0.8333, 0.1667, 0.1633], ["Ga", 0.0, 0.5, 0.2011], ["Ga", 0.1667, 0.8333, 0.2011], ["Ga", 0.0, 0.0, 0.2011], ["Ga", 0.1667, 0.3333, 0.2011], ["Ga", 0.3333, 0.6667, 0.2011], ["Ga", 0.3333, 0.1667, 0.2011], ["Ga", 0.5, 0.5, 0.2011], ["Ga", 0.6667, 0.8333, 0.2011], ["Ga", 0.5, 0.0, 0.2011], ["Ga", 0.6667, 0.3333, 0.2011], ["Ga", 0.8333, 0.6667, 0.2011], ["Ga", 0.8333, 0.1667, 0.2011], ["N", 0.1667, 0.6667, 0.2135], ["N", 0.3333, 1.0, 0.2135], ["N", 0.1667, 0.1667, 0.2135], ["N", 0.3333, 0.5, 0.2135], ["N", 0.5, 0.8333, 0.2135], ["N", 0.5, 0.3333, 0.2135], ["N", 0.6667, 0.6667, 0.2135], ["N", 0.8333, 1.0, 0.2135], ["N", 0.6667, 0.1667, 0.2135], ["N", 0.8333, 0.5, 0.2135], ["N", 0.0, 0.8333, 0.2135], ["N", 1.0, 0.3333, 0.2135], ["H", 0.3333, 1.0, 0.2333], ["H", 0.1667, 0.1667, 0.2333], ["H", 0.3333, 0.5, 0.2333], ["H", 0.5, 0.8333, 0.2333], ["H", 0.6667, 0.6667, 0.2333], ["H", 0.6667, 0.1667, 0.2333], ["H", 0.8333, 0.5, 0.2333], ["H", 0.0, 0.8333, 0.2333], ["H", 1.0, 0.3333, 0.2333], ["O", 0.2483, 0.0682, 0.7807], ["Sr", 0.3211, 0.1078, 0.8242], ["Sr", 0.9934, 0.3352, 0.6105], ["Y", 0.388, 0.6147, 0.9393], ["Sr", 0.4119, 0.5914, 0.7448], ["Y", 0.0471, 0.9049, 0.7665], ["O", 0.0734, 0.9213, 0.8494], ["O", 0.5447, 0.3043, 0.8072], ["O", 0.8701, 0.9297, 0.6663], ["O", 0.2485, 0.3821, 0.9644], ["Y", 0.0051, 0.0363, 0.7009], ["O", 0.8238, 0.6134, 0.6815], ["O", 0.4108, 0.6153, 0.8594], ["O", 0.6718, 0.9167, 0.8582], ["O", 0.2941, 0.7097, 0.965], ["O", 0.617, 0.0095, 0.7882], ["Sr", 0.8684, 0.9214, 0.8331], ["O", 0.4851, 0.8027, 0.9136], ["Sr", 0.3769, 0.9413, 0.939], ["O", 0.2769, 0.7081, 0.7974], ["Sr", 0.7512, 0.981, 0.752], ["O", 0.1917, 0.8497, 0.7422], ["O", 0.9703, 0.7007, 0.7855], ["Sr", 0.0409, 0.9456, 0.9378], ["Sr", 0.3481, 0.0987, 0.6522], ["Y", 0.6382, 0.1414, 0.6092], ["O", 0.9697, 0.9878, 0.5794], ["Sr", 0.6218, 0.4817, 0.6521], ["Sr", 0.1227, 0.7581, 0.8249], ["O", 0.1651, 0.1883, 0.9153], ["O", 0.0366, 0.3223, 0.6566], ["Sr", 0.9125, 0.3918, 0.8814], ["O", 0.3742, 0.9421, 0.8511], ["O", 0.5724, 0.5341, 0.5793], ["Sr", 0.71, 0.2767, 0.9382], ["O", 0.527, 0.2002, 0.7434], ["Sr", 0.7132, 0.2389, 0.8067], ["O", 0.9494, 0.4038, 0.9654], ["Sr", 0.101, 0.6188, 0.7626], ["O", 0.8874, 0.1405, 0.7137], ["Sr", 0.719, 0.9517, 0.9367], ["O", 0.0048, 0.5321, 0.5823], ["O", 0.1857, 0.2304, 0.7141], ["Sr", 0.5, 0.8338, 0.8214], ["Sr", 0.3311, 0.1265, 0.7153], ["O", 0.1773, 0.495, 0.9165], ["Sr", 0.9504, 0.4771, 0.6682], ["O", 0.4661, 0.5989, 0.6547], ["Sr", 0.2501, 0.0505, 0.8821], ["Y", 0.9836, 0.8096, 0.652], ["O", 0.9608, 0.0758, 0.9657], ["Sr", 0.7268, 0.6474, 0.779], ["O", 0.0581, 0.6075, 0.8614], ["O", 0.8523, 0.1968, 0.9176], ["O", 0.731, 0.6847, 0.8538], ["O", 0.6083, 0.5439, 0.7382], ["Sr", 0.4337, 0.3134, 0.77], ["Y", 0.7132, 0.6034, 0.9364], ["O", 0.8572, 0.8981, 0.7851], ["O", 0.6251, 0.4046, 0.966], ["Sr", 0.0496, 0.6157, 0.9386], ["Sr", 0.2487, 0.799, 0.6133], ["O", 0.8112, 0.69, 0.6256], ["Sr", 0.3818, 0.7265, 0.6802], ["O", 0.1545, 0.4257, 0.7634], ["O", 0.8992, 0.7074, 0.9637], ["O", 0.1481, 0.9669, 0.6839], ["Y", 0.0721, 0.3564, 0.7243], ["Sr", 0.3882, 0.278, 0.9386], ["O", 0.4645, 0.9878, 0.6314], ["Sr", 0.283, 0.7278, 0.8801], ["O", 0.3179, 0.2805, 0.63], ["Sr", 0.7853, 0.5116, 0.5968], ["O", 0.5993, 0.7292, 0.965], ["O", 0.8255, 0.5154, 0.9149], ["O", 0.6864, 0.2848, 0.5761], ["O", 0.3304, 0.1144, 0.5778], ["Sr", 0.3885, 0.5115, 0.6074], ["Sr", 0.7007, 0.7243, 0.7027], ["Sr", 0.9278, 0.7178, 0.8797], ["O", 0.7592, 0.2555, 0.8503], ["O", 0.957, 0.4791, 0.7194], ["Sr", 0.5376, 0.4733, 0.8351], ["O", 0.8025, 0.1034, 0.6191], ["Sr", 0.2844, 0.3973, 0.8839], ["O", 0.4954, 0.52, 0.9177], ["Sr", 0.2512, 0.4832, 0.8074], ["Y", 0.1812, 0.1286, 0.601], ["O", 0.7952, 0.7961, 0.9135], ["Sr", 0.5988, 0.0723, 0.8754], ["Sr", 0.0487, 0.7369, 0.707], ["O", 0.3497, 0.6891, 0.5821], ["O", 0.2573, 0.53, 0.7058], ["O", 0.1291, 0.7057, 0.6569], ["Sr", 0.6866, 0.3958, 0.7172], ["O", 0.5903, 0.0404, 0.9653], ["O", 0.6614, 0.002, 0.5665], ["Sr", 0.2767, 0.3709, 0.6725], ["O", 0.9211, 0.8694, 0.7289], ["O", 0.4798, 0.1472, 0.9123], ["Sr", 0.8147, 0.1183, 0.6656], ["O", 0.4782, 0.5456, 0.7935], ["Y", 0.6109, 0.7367, 0.8809], ["Sr", 0.4229, 0.9686, 0.7614], ["O", 0.3068, 0.2844, 0.8478], ["O", 0.5517, 0.813, 0.7231], ["O", 0.1566, 0.8416, 0.9123], ["O", 0.4892, 0.2924, 0.6836], ["O", 0.2698, 0.0682, 0.9661], ["O", 0.1406, 0.9464, 0.6239], ["Sr", 0.779, 0.8794, 0.6108], ["O", 0.1723, 0.3205, 0.5824], ["Y", 0.0544, 0.2804, 0.9376], ["O", 0.7511, 0.3423, 0.6322]]}, "definitions": "The barrier for holes is the channel's valence edge less the insulator's, and that for electrons is the insulator's conduction edge less the channel's. By our own rule, the glass's valence edge passes over one filled level for every 20 anions, which in oxides usually puts it 0.2 to 0.7 eV under the highest, and with nitrogen can put it further. Its conduction edge passes over up to as many empty levels that are spread over fewer than ten atoms.", "run_times": ["r²SCAN and HSE06 on the channel's crystal (4 atoms): 11 s on 16 vCPUs (Intel Xeon).", "melt, quench and vibrations of the glass with PET-MAD, 6 runs (105 atoms): 1,446 to 1,739 s each on 4 vCPUs (AMD EPYC).", "r²SCAN relaxation of the glass in the DFT code, 6 runs (105 atoms): 186 to 586 s each on 16 vCPUs (Intel Xeon).", "levels of the glass in the DFT code, once with HSE06 and twice with dielectric-dependent PBE0, 6 runs (105 atoms): 464 to 1,148 s each on 16 vCPUs (Intel Xeon).", "melt and quench of the insulator on the channel with PET-MAD, 10 runs (282 atoms): 878 to 1,743 s each on 16 vCPUs (AMD EPYC, Intel Xeon).", "r²SCAN relaxation of the stack in the DFT code, 10 runs (372 atoms): 611 to 2,356 s each on 16 vCPUs (Intel Xeon)."]}